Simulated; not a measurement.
{"formula": "Au3Ga2Al", "space_group": "Pmmn", "property": "Bader charges", "method": {"name": "r²SCAN, with Bader's analysis of the density", "program": "our DFT code", "known_error": "In our tests on over 100 crystals, our DFT code's and VASP's mean charges of an element differed by 0.01 e in the median, and by about 0.3 e at most, in perchlorates, where our DFT code's match a calculation with all the electrons."}, "notes": ["Sites are numbered by element in the order of the structure's list, and are given only where an element's atoms differ by 0.05 e or more.", "A Bader charge is not an oxidation state: in a salt it's usually smaller, and in an alloy it also counts how the atoms share the space.", "Our own script averages the atoms' charges, and gives any maximum of the density on a bond between two like atoms of a non-metal or metalloid to those atoms.", "Electrons between the atoms, as in an electride, count as an atom's unless the density has a maximum there.", "The values leave out spin–orbit coupling."], "structure": {"origin_choice": 2, "cell": {"a": 3.633, "b": 11.004, "c": 5.215}, "sites": [["Au", "2a", 0.25, 0.25, 0.1695], ["Au", "4e", 0.25, 0.5901, 0.175], ["Ga", "4e", 0.25, 0.5829, 0.6689], ["Al", "2a", 0.25, 0.25, 0.6579]], "relaxed_in": "r²SCAN", "starting_structure": "a calculated one from the Alexandria database"}, "values": {"mean_charges_e": {"Au": -1.04, "Ga": 0.63, "Al": 1.87}, "charges_of_unlike_sites_e": {"Au1": -1.13, "Au2": -1.0}, "mean_basin_volumes_Å3": {"Au": 23.3, "Ga": 13.5, "Al": 7.1}}, "ground_state": {"method": "r²SCAN", "program": "our DFT code", "energy_above_hull_meV_per_atom": 39, "magnetic_order": "none"}, "run_times": {"this_property": ["Our DFT code, r²SCAN single point with Bader charges (12 atoms, 420 k-points): 70 s on 4 vCPUs (Intel Xeon)."]}}